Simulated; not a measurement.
{"formula": "Sr2ZrTe4", "space_group": "Pbam", "property": "electric field gradients and quadrupole couplings", "method": {"name": "r²SCAN+rVV10", "program": "dft", "known_error": "In our tests on 74 crystals, 83 quadrupole couplings of various elements lay typically 10% from the measured ones, and within 25% four times in five, though small ones can be far off."}, "notes": ["The gradients are for atoms at rest. Vzz is the tensor's principal value of largest size. A coupling is the size of eQVzz/h, for the isotope's tabulated quadrupole moment Q (Stone, IAEA, INDC(NDS)-0833, 2021). A site's number counts its element's sites in the structure's order.", "Spin–orbit coupling is left out, which can move the gradients at and beside Te. In our tests it moved some heavy elements' by next to nothing, and Bi's in Bi₂Se₃ by over half.", "The remaining notes are on the crystal's structure and ground state.", "Without spin–orbit coupling, a narrow gap in r²SCAN+rVV10 of a compound of Sb, Te, Hg or Tl can be too wide as well as too narrow.", "With spin–orbit coupling a gap in r²SCAN+rVV10 is usually too narrow, so it needn't be nearer the real one than the gap without."], "caution": "Some of these results are doubtful; see the notes after them.", "values": {"sites": {"Sr": {"Vzz_1e21_V_per_m2": 3.66, "asymmetry": 0.87, "Vzz_axis": "at 71° to its shortest bond (to Te)", "isotope": "87Sr", "quadrupole_coupling_size_MHz": 27.0, "highest_NQR_line_MHz": 4.21}, "Zr": {"Vzz_1e21_V_per_m2": -6.54, "asymmetry": 0.02, "isotope": "91Zr", "quadrupole_coupling_size_MHz": 27.9, "highest_NQR_line_MHz": 8.35}, "Te1": {"Vzz_1e21_V_per_m2": -9.99, "asymmetry": 0.58}, "Te2": {"Vzz_1e21_V_per_m2": 4.47, "asymmetry": 0.88}}}, "structure": {"cell": {"a": 8.218, "b": 13.367, "c": 4.445}, "sites": [["Sr", "4g", 0.0968, 0.3206, 0], ["Zr", "2b", 0, 0, 0.5], ["Te", "4g", 0.2282, 0.0511, 0], ["Te", "4h", 0.1186, 0.7975, 0.5]], "relaxed_in": "r²SCAN+rVV10", "starting_structure": "a guess, made by putting other elements into a known structure and scaling its cell"}, "ground_state": {"method": "r²SCAN+rVV10", "program": "dft", "energy_above_hull_meV_per_atom": 88, "magnetic_order": "none"}, "notes_on_the_results": {"notes": ["Where the asymmetry is near 1, Vzz's sign and axis say little."]}, "run_times": {"this_property": ["r²SCAN+rVV10 single point with electric field gradients (14 atoms, 72 k-points): 30 s on 4 vCPUs (AMD EPYC)."]}}